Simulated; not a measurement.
{"formula": "PbUTe2O8", "space_group": "P2_1/c", "property": "relaxed structure and formation energy", "method": {"name": "r²SCAN+rVV10", "program": "dft", "known_error": "On compounds of Pa to Cm in our tests, with or without rVV10, it missed over 50 measured formation enthalpies by 0.07 to 0.08 eV per atom and 147 volumes by 2.2% on average. Its competing phases and elements may have used any of our builds. Put on one zero, their energies agreed within 0.13 meV per atom in nine of ten, but about one magnetic run in fifty ended in another state."}, "notes": ["A learned potential took the relaxation's first steps, and DFT finished it. No distortion of lower symmetry was looked for, except any that an order of spins or orbitals brings, so the crystal may be unstable against one.", "The values with spin–orbit coupling rest on a further run, with no atom moved. All the others leave it out. With Pa to Cm we haven't tested the coupling's effect on the formation energy against measurement, and it can differ much between functionals and between programs.", "The hull is built from a list of measured and predicted phases of these elements, in the same method. Most of those were relaxed by a learned potential and then loosely by DFT, which in a few left the potential's cell as it was.", "In our tests the cohesive energies of Th to Cm missed by up to 1 eV per atom.", "Without spin–orbit coupling, which lowers free atoms of Tl, Pb, Bi and Po, the cohesive energy is too high.", "A label such as Te1 counts that element's sites, in the structure's order.", "The formation energy is relative to fcc Pb, α-U, trigonal Te and O₂ molecules.", "Our list of phases has no other structure of this formula, so none was compared.", "Uranium has no stable isotope, so this crystal is radioactive.", "Where empty 5f levels set the gap, that in r²SCAN+rVV10 can be far narrower than a hybrid functional's, and we haven't tested it against measurement.", "With spin–orbit coupling a gap in r²SCAN+rVV10 is usually too narrow, so it needn't be nearer the real one than the gap without."], "caution": "Some of these results are doubtful; see the notes after them.", "structure": {"cell": {"a": 7.707, "b": 7.021, "c": 13.679, "beta": 94.07}, "sites": [["Pb", "4e", 0.0635, 0.1342, 0.3219], ["U", "4e", 0.4503, 0.6531, 0.6911], ["Te", "4e", 0.1479, 0.6854, 0.4529], ["Te", "4e", 0.3143, 0.1621, 0.574], ["O", "4e", 0.0227, 0.1754, 0.9557], ["O", "4e", 0.1112, 0.1506, 0.6407], ["O", "4e", 0.2103, 0.5497, 0.9655], ["O", "4e", 0.2302, 0.6697, 0.7383], ["O", "4e", 0.3345, 0.6103, 0.5421], ["O", "4e", 0.3286, 0.1435, 0.8513], ["O", "4e", 0.4294, 0.169, 0.1799], ["O", "4e", 0.4348, 0.5308, 0.1501]], "relaxed_in": "r²SCAN+rVV10", "before_relaxation": {"source": "a measured one from the Crystallography Open Database", "space_group": "P2_1/c", "cell": {"a": 7.813, "b": 7.061, "c": 13.775, "beta": 93.71}, "sites": [["Pb", "4e", 0.0642, 0.1241, 0.3291], ["U", "4e", 0.4498, 0.6564, 0.6908], ["Te", "4e", 0.15, 0.6855, 0.455], ["Te", "4e", 0.3158, 0.1669, 0.5806], ["O", "4e", 0.015, 0.18, 0.957], ["O", "4e", 0.115, 0.154, 0.643], ["O", "4e", 0.204, 0.553, 0.964], ["O", "4e", 0.239, 0.675, 0.737], ["O", "4e", 0.332, 0.616, 0.542], ["O", "4e", 0.339, 0.144, 0.854], ["O", "4e", 0.425, 0.166, 0.181], ["O", "4e", 0.434, 0.526, 0.155]]}}, "values": {"formation_energy_eV_per_atom": -1.94, "energy_above_hull_meV_per_atom": 0, "cohesive_energy_eV_per_atom": 5.02, "band_gap_eV": 2.11, "gap_is_direct": false, "least_direct_gap_eV": 2.16, "density_g_per_cm3": 7.45, "volume_Å3_per_atom": 15.38, "magnetic_order": "none", "formation_energy_with_spin_orbit_eV_per_atom": -1.917, "band_gap_with_spin_orbit_eV": 1.92, "least_direct_gap_with_spin_orbit_eV": 1.96, "dimensions_of_bonding": 3, "is_polar": false, "nearest_neighbours_Å": {"U–O": 1.84, "Te–O": 1.87, "Pb–O": 2.31}, "neighbours": {"Pb": "7 O at 2.31 to 2.95 Å", "U": "7 O (2 at 1.84 to 1.86, 4 at 2.19 to 2.30 and 1 at 2.63 Å, the nearest two 178° apart) [distorted UO₇ pentagonal bipyramid]", "Te1": "3 O (1 at 1.88, 1 at 1.89 and 1 at 1.93 Å) [TeO₃ trigonal pyramid]", "Te2": "4 O at 1.87 to 2.21 Å", "O1": "1 Te at 1.88 Å and 1 Pb at 2.31 Å (Te–O–Pb 130°)", "O2": "1 Te at 1.87 Å and 2 Pb at 2.48 and 2.95 Å", "O3": "2 Te at 1.93 and 2.21 Å (142° apart) and 1 Pb at 2.55 Å", "O4": "1 U at 1.86 Å and 2 Pb at 2.73 and 2.78 Å", "O5": "1 Te at 1.89 Å and 1 U at 2.19 Å", "O6": "1 U at 1.84 Å and 1 Pb at 2.58 Å", "O7": "1 Te at 2.03 Å and 2 U at 2.27 and 2.30 Å", "O8": "1 Te at 1.91 Å and 2 U at 2.29 and 2.63 Å"}, "shortest_distances_of_other_pairs_Å": {"U–U": 3.92}, "lowest_mixture_of_other_formulas": [{"formula": "Pb2UO2(TeO3)3", "space_group": "P2_1/c", "share_of_atoms": 0.708, "formation_energy_eV_per_atom": -1.743, "structure_is_from": "the Materials Project"}, {"formula": "UTeO5", "space_group": "Pbcm", "share_of_atoms": 0.292, "formation_energy_eV_per_atom": -2.381, "structure_is_from": "the Materials Project"}], "energy_above_that_mixture_meV_per_atom": -11}, "measured": ["Measured at an unlisted temperature: a = 7.813 Å, b = 7.061 Å, c = 13.775 Å and β = 93.71° (Swihart et al., American Mineralogist 78, 835, 1993; COD 9001557). The relaxed volume is 2.6% smaller. In the measured cell, the relaxed fractional coordinates put every atom within 0.13 Å of its measured place.", "Measured: density 7.25 g/cm³ (moctezumite, X-ray).", "Measured: volume 15.80 Å³/atom (diffraction)."], "notes_on_the_results": {"notes": ["Through its 7 O, Pb shares edges with 2 Pb, and corners with 3 U and 5 Te. Through its 7 O, U shares edges with 2 U and 1 Te, and corners with 3 Pb and 3 Te. Through its 3 O, Te1 shares corners with 2 Pb, 1 U and 1 Te (Te–O–Te 142°). Through its 4 O, Te2 shares an edge with 1 U, and corners with 3 Pb, 2 U and 1 Te (Te–O–Te 142°).", "The relaxed crystal is itself among the listed phases, one from the Materials Project, and the Materials Project or the COD lists a sample in its space group.", "No moments survive from a start with parallel spins.", "The band gap is indirect, from a point near k = (0.5, 0.37, 0) to Γ. The least direct gap lies at a point near k = (0.5, 0.31, −0.08). Here k is in the reciprocal axes of the conventional cell.", "Its band edges weren't searched for again with spin–orbit coupling, so its gap with that may be too wide."]}, "run_times": {"relaxation_and_ground_state": ["The learned potential PET-OMat, first guess at the structure, which DFT may not use (48 atoms): 12 s on 4 vCPUs (AMD EPYC).", "r²SCAN+rVV10 single point (48 atoms, 18 k-points, spin-polarised): 22 s on 16 vCPUs (AMD EPYC).", "r²SCAN+rVV10 single point (48 atoms, 8 k-points): 21 s on 4 vCPUs (AMD EPYC).", "r²SCAN+rVV10 relaxation, 3 runs (48 atoms): from 1.7 min (18 k-points, 4 steps) to 5.6 min (18 k-points, 15 steps) on 16 vCPUs (AMD EPYC), summing to 9.0 min.", "r²SCAN+rVV10 single point with band energies, 3 runs (48 atoms, 18 k-points): from 20 s (bands at 23 k-points) to 29 s (bands at 43 k-points) on 16 vCPUs (AMD EPYC), summing to 73 s.", "r²SCAN+rVV10+SOC single point with band energies (48 atoms, 8 k-points, bands at 14 k-points): 46 s on 16 vCPUs (AMD EPYC).", "Together these used 3.1 vCPU-hours."]}}